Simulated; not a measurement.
{"formula": "CsMgF3", "space_group": "Pm-3m", "property": "refractive index and optical absorption", "method": {"name": "r²SCAN by independent particles, moved to HSE06's gap, without excitons, local fields, phonons or spin–orbit coupling", "program": "dft", "known_error": "In our tests on 54 crystals with direct gaps over 1.2 eV, it missed the refractive index measured below the gap by 3% on average, while Abbe numbers were about a quarter too high, and absorption near the edge was often only half the measured."}, "notes": ["The onsets rest on HSE06's gap, which is too narrow in such halides, and leave out excitons, which lower a real edge and so take back part of that error. In our tests on five, that gap lay from 1.5 eV under the measured edge of absorption to 0.3 above it.", "The remaining notes are on the crystal's structure and ground state.", "A real form can lie above another if it is made at high pressure or temperature. DFT can also misrank two forms, as r²SCAN puts rutile above anatase, and hcp Co above bcc.", "The gap of a halide in r²SCAN is typically 25 to 35% too narrow, by our tests."], "caution": "Some of these results are doubtful; see the notes after them.", "values": {"refractive_index_at_long_wavelengths": 1.54, "electronic_permittivity": 2.36, "refractive_index_at_589_nm": 1.55, "abbe_number": 95, "onset_of_direct_absorption_at_1_per_μm_eV": 9.1, "onset_above_band_gap_eV": 0.01, "onset_of_direct_absorption_at_10_per_μm_eV": 9.86, "direct_absorption_at_589_nm_per_μm": 0, "efficiency_of_an_ideal_solar_cell_0.5_μm_thick_by_direct_absorption_percent": 0.0}, "structure": {"cell": {"a": 4.193}, "sites": [["Cs", "1a", 0, 0, 0], ["Mg", "1b", 0.5, 0.5, 0.5], ["F", "3c", 0, 0.5, 0.5]], "relaxed_in": "r²SCAN", "starting_structure": "a calculated one from the Materials Project"}, "ground_state": {"method": "r²SCAN", "program": "dft", "energy_above_hull_meV_per_atom": 48, "magnetic_order": "none"}, "notes_on_the_results": {"notes": ["Every transition is moved up by 1.10 eV, which makes the least direct gap 9.09 eV, as in HSE06. That is also its band gap.", "The transition across r²SCAN's least direct gap, at Γ, is allowed: its Kane energy 2|p|²/m is 9.36 eV, as a mean over polarisations. That is summed over the 3 transitions within about 0.03 eV of the lowest.", "Up to 16 eV, the mean ε₂, smoothed, has peaks of 3.7 at 11.6 eV, 3.3 at 12.7 eV and 4.4 at 15.7 eV.", "Spin–orbit coupling, which is left out, narrows the least direct gap by 0.19 eV, and may move the onsets by as much.", "The remaining notes are on the crystal's structure and ground state.", "Another structure of this formula, one from Alexandria in space group R-3m, lies 47 meV per atom below the crystal."]}, "run_times": {"this_property": ["HSE06 single point with band energies (5 atoms, 5×5×5 k-mesh, bands at 4 k-points): 8 s on 16 vCPUs (AMD EPYC).", "r²SCAN single point with independent-particle optics, 2 runs (5 atoms, 256 k-points): 4 s (1 k-point for the optics, 14 empty bands) and 16 s (20 empty bands) on 4 vCPUs (AMD EPYC).", "Together these used 3.5 vCPU-minutes."]}}